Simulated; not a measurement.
{"step": "Co(tmeda)Cl2* → CoCl2* + tmeda*", "covered_by": "Cl*, 12 in the cell, or 8.1 a nm²", "abbreviations": {"tmeda": "tetramethylethylenediamine, C6H16N2"}, "face": "CoSi₂(111)", "about": "Part of a network of reactions for the thermal atomic layer deposition of CoSi2 on itself. The slab was cut from the crystal at rev-vdW-DF2's lattice (a = 5.349 Å), and is 10.7 Å thick, with its lowest 50% of atoms held and Si outermost. In rev-vdW-DF2 it had the lowest surface energy of 18 endings of 9 low-index faces that aren't polar, each in its smallest cell, at chemical potentials midway between those of the film's equilibria with its two neighbouring solids. In rev-vdW-DF2's tests of this slab with Cl, CO and an adatom, a finer k-mesh than the energies' moved an energy of adsorption by up to 0.02 eV (1.6%), a wider cell (where the site was the same) by 0.01 eV (1.2%), and more held layers by 0.09 eV (7.5%), where the percentages are of those energies' mean size.", "method": "Plane-wave PAW DFT in our DFT code. rev-vdW-DF2 made the structures and vibrations, from starts that learned potentials proposed, and r²SCAN+rVV10, optB88-vdW and RPBE are single points on those structures. optB88-vdW is close kin to rev-vdW-DF2, so their agreement shows little. RPBE has no dispersion, so it binds large fragments too weakly, to the slab and to each other. A star marks what is adsorbed. Energies are electronic, with no zero-point energy unless they say so. PET-MAD ran with D3 dispersion. The slab is Co48Si96, with its lowest 72 atoms held, in a cell of 1.49 nm² by 35 Å, with a dipole correction. Its k-mesh is 2×2 shifted for structures and 3×3 shifted for energies, which are extrapolated from a Gaussian smearing of 0.2 eV. Each energy had a search for lower electronic states. rev-vdW-DF2's also tested for a magnet, and the other methods have spin only where it found one. In a bond or a structure the slab's atoms are marked (s) and the layer's (l), and z is from the slab's highest atom under the layer alone. Atoms count as bonded within 1.22 times the sum of their covalent radii plus 0.1 Å, and hollows of different stacking aren't told apart. Wavenumbers are with the slab held still, so by the reduced mass the stretch of a bond to one of its atoms is too low, by up to about half where that atom is much the lighter. The layer is held still too, so the stretch of a heavy atom's bond to one of its light atoms can be several times too low. The layer's copies are spectators, and whatever the equation names is added to them. Every structure has that same count, which stay whole on the slab but are arranged anew, and its energy is taken against the layer alone, as its own search arranged it, which needn't be the lowest way. What is added can squeeze the spectators into the rest of a small cell, which can cost more than on a wide face at this coverage. Only a metal atom that is added, bare or in a complex, may bond to spectators, and not if one of its ligands is their like. Any other bond to one counts as another species, and so as another step. Whether such a layer would form, or last at a process's temperature, isn't tested here. Each reactant and product is at its lowest found, in a cell of its own with the whole layer. But Co(tmeda)Cl2* was sought by landing the free molecule, so a lower form may lie behind a barrier. A path may pass through such a form, and the values still count from the given one.", "the_layer_alone_in_rev-vdW-DF2": {"copies_by_their_bonds": {"Cl to 1 Si": 12}, "it_rebuilds_the_face": "It moves atoms of the slab by up to about 0.9 Å."}, "search": "The learned potential PET-MAD began 64 scans, tried tops in 32 further arrangements of the spectators, and refined the lowest. A further search put DFT's top on the clean face among the spectators. DFT tried only the lowest few paths, and a lower one may exist. Moves between sites, of the spectators too, are taken to be faster than the step.", "known_errors": ["Against 15 barriers of small molecules on Ru, Rh, Ir and NiAl, derived from measurements (three are those of functionals that match molecular beams, one of them RPBE), the mean absolute error was 0.41 eV (46% of the mean size) in rev-vdW-DF2, 0.50 (55%) in r²SCAN+rVV10, 0.35 (39%) in optB88-vdW and 0.16 (18%) in RPBE. On average rev-vdW-DF2 put the 7 from the gas 0.56 eV (77%) too low, the 5 splittings on the surface 0.29 eV (31%) too low and the 3 recombinations 0.28 eV (22%) too high. In rev-vdW-DF2, 29 differences between them of over 0.2 eV (0.87 on average) were 58% off, and 86% had the right sign. So rev-vdW-DF2 missed our pass mark (0.2 eV and 25%, with differences under 50% off and 85% right in sign). RPBE met it. Trends between faces are barely tested. No measured case had a halogen, a precursor or a large ligand, or was on Mo or a silicide.", "In all 26 whole reactions that were checked against tabulated enthalpies (of metal halides, carbonyls and RuO₄), all four methods put the way from the gaseous precursor to the film too far uphill, by a mean 1.6 to 1.9 eV a molecule (47% to 57% of the mean size). Their spread doesn't show this error, and how it's shared among the steps is unknown.", "That check is of clean faces. Among spectators only two values were checked, water's binding among O on Ru and CO's barrier to burning among O on Rh (with 0.44 of a layer, against the measured 0.5), and the mean absolute error was 0.18 eV (20% of the mean size) in rev-vdW-DF2, 0.33 (37%) in r²SCAN+rVV10, 0.18 (21%) in optB88-vdW and 0.27 (30%) in RPBE. These are too few for a pass.", "A lower arrangement may exist. A fragment that is no step's reactant has seldom had such a start.", "Of 161 random states and tops on covered faces, a search twice as long from another seed found one lower by over 0.1 eV for 29 (18%), by 1.12 eV at most, and only a higher one for 25. It found one for 1 of the 2 that had none.", "In 14 random cases with no spin in the narrower cells, VASP's r²SCAN+rVV10 gave the saddles' heights over their two ends within 0.008 eV of this program's on average (1.0% of their mean size), and 0.04 eV at worst."], "outcome": "On the lowest proposed path DFT couldn't converge this step's saddle, so the barrier is only an estimate, which may be too high or too low. The top is no stationary point: DFT relaxed it with its reacting coordinates held where PET-MAD's path was highest, and with springs on any other bond within the adsorbate that was about to part. Its distances from the slab were held too, as a first relaxation slid away from that point or was otherwise unsound. ", "top_above_the_reactants_eV": {"clean": {"r²SCAN+rVV10": 0.88, "optB88-vdW": 0.62, "RPBE": 0.47}}, "top_above_the_free_molecule_eV": {"clean": {"r²SCAN+rVV10": -1.41, "optB88-vdW": -1.74, "RPBE": 0.17}}, "in_rev-vdW-DF2": {"apart": {"Co(tmeda)Cl2*": "it lies clear of the slab"}, "at_the_top": {"bonds_to_the_slab_Å": "none, and the nearest contact is 4.35 Å", "own_bonds_Å": {"C2–N6": 1.45, "N6–C7": 1.45, "N6–C11": 1.46, "C11–C14": 1.52, "C14–N17": 1.46, "N17–C18": 1.45, "N17–C22": 1.46, "Co1–Cl26": 2.08, "Co1–Cl27": 2.08}, "bader_charge_e": 0.31, "bader_charges_e": {"Co1": 0.89, "C2": 0.34, "N6": -0.91, "C7": 0.34, "C11": 0.33, "C14": 0.33, "N17": -0.94, "C18": 0.33, "C22": 0.33, "Cl26": -0.51, "Cl27": -0.5}, "work_function_eV": {"the_layer_alone": 5.96, "with_it": 5.89}, "moment_of_the_cell_μB": 3.32, "wavenumbers_cm-1": "77i 6i 9 15 30 34 38 43 49 55 73 75 82 86 114 123 204 215 240 252 269 295 329 343 360 396 429 436 482 573 762 768 910 929 1001 1019 1029 1032 1061 1065 1081 1096 1116 1143 1220 1238 1249 1272 1279 1341 1374 1388 1391 1404 1409 1413 1424 1427 1429 1435 1437 1444 1448 1452 1455 2819 2838 2841 2846 2846 2876 2969 2976 2983 2985 2987 2993 3029 3036 3037 3044", "to_the_nearest_spectators_Å": ["H13–Cl(l) 2.77", "H15–Cl(l) 2.83", "H13–Cl(l) 2.85"]}}, "notes": ["Co(tmeda)Cl2* is bound differently on the clean face (Co to 1 Co and 2 Si; N to 1 Si; Cl to 1 Si (×2)), so the two faces' values are of unlike states.", "The two faces' tops are bound in unlike ways, so their difference includes a change of path."], "doubts": ["Some of these results are doubtful; see the notes after them."], "notes_on_the_results": {"doubts": ["Co(tmeda)Cl2*, with the layer, moves an atom of the slab by about 0.95 Å, so it doesn't simply lie on the face as that was cut.", "In rev-vdW-DF2 2 of 6 starts of Co(tmeda)Cl2* on the clean face didn't stay as they were. The lowest of those became Co(tmeda)Cl* + Cl*, 0.12 eV above the given state, which may be short-lived.", "The top, with the layer, moves an atom of the slab by about 0.94 Å, so it doesn't simply lie on the face as that was cut."]}, "run_times": ["a search for a fragment's layers with the learned potential PET-MAD (168 atoms): 7,749 s on 16 vCPUs (AMD EPYC).", "anneals by molecular dynamics, and relaxations with a learned potential, and not DFT (156 atoms): 83 s on one shared H100.", "relaxations with a learned potential, and not DFT (156 atoms): 1 s on one shared H100.", "rev-vdW-DF2 relaxation of a slab in our DFT code, 4 runs (156 atoms): 94 to 248 s each on 16 vCPUs (AMD EPYC, Intel Xeon).", "rev-vdW-DF2 single point on a slab in our DFT code, with a search for lower electronic states, 2 runs (156 atoms): 78 to 656 s each on 16 vCPUs (AMD EPYC, Intel Xeon).", "a search for a fragment's poses with the learned potential PET-MAD (171 atoms): 2,163 s on 16 vCPUs (Intel Xeon).", "a search for a step's saddles with the learned potential PET-MAD, 3 runs (171 to 183 atoms): 3,113 to 10,178 s each on 16 vCPUs (AMD EPYC, Intel Xeon).", "a search for a fragment's poses among spectators with the learned potential PET-MAD (183 atoms): 1,728 s on 16 vCPUs (Intel Xeon).", "rev-vdW-DF2 search for a saddle and its ends in our DFT code, with the learned potential PET-MAD choosing the steps (183 atoms): 11,914 s on 16 vCPUs (AMD EPYC).", "a run of our DFT code that needed more memory (156 atoms): 1,253 s on 16 vCPUs (Intel Xeon).", "rev-vdW-DF2 single point on a slab in our DFT code, with a search for lower electronic states, 2 runs (156 to 183 atoms): 353 to 893 s each on 32 vCPUs (AMD EPYC).", "r²SCAN+rVV10 single point on a slab in our DFT code, with a search for lower electronic states (156 atoms): 338 s on 16 vCPUs (AMD EPYC).", "optB88-vdW single point on a slab in our DFT code, with a search for lower electronic states (156 atoms): 117 s on 16 vCPUs (AMD EPYC).", "RPBE single point on a slab in our DFT code, with a search for lower electronic states (156 atoms): 134 s on 16 vCPUs (Intel Xeon).", "rev-vdW-DF2 relaxation of a held top in our DFT code, with the learned potential PET-MAD choosing the steps (183 atoms): 944 s on 16 vCPUs (Intel Xeon).", "r²SCAN+rVV10 single point on a slab in our DFT code, with a search for lower electronic states (183 atoms): 1,360 s on 32 vCPUs (AMD EPYC).", "optB88-vdW single point on a slab in our DFT code, with a search for lower electronic states (183 atoms): 828 s on 32 vCPUs (AMD EPYC).", "RPBE single point on a slab in our DFT code, with a search for lower electronic states (183 atoms): 827 s on 32 vCPUs (AMD EPYC).", "rev-vdW-DF2 force constants of an adsorbate by finite differences in our DFT code, 5 runs (183 atoms): 2,329 to 5,820 s each on 16 vCPUs (AMD EPYC, Intel Xeon)."]}